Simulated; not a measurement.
{"formula": "RbK2TiBr6", "space_group": "P1", "property": "magnetic ground state among collinear orders", "method": {"name": "r²SCAN+U+rVV10 (U = 1.4 eV on Ti)", "program": "dft", "known_error": "On oxides and halides with a U in our tests, it told rightly whether a magnet has a net moment or is an antiferromagnet in 158 of 184, missed measured ordered moments by 0.3 μB on average, and gave an order to 10 of 11 that really have none. Its competing phases and elements may have used any of our builds. Put on one zero, their energies agreed within 0.13 meV per atom in nine of ten, but about one magnetic run in fifty ended in another state."}, "notes": ["The moments are spins alone, and a site's is that within a sphere whose radius is about 0.4 of its atom's shortest bond.", "In our tests on five chlorides and bromides, the gap in r²SCAN with a U was up to 1.5 eV too narrow.", "A U can give moments to a compound with one d electron that really has none, as it does the metal SrVO₃, and VO₂, whose ions really pair.", "With a U, an order of the d orbitals can distort a crystal far more than it really does."], "caution": "Some of these results are doubtful; see the notes after them.", "values": {"magnetic_order": "ferromagnetic", "kind_of_order_is_decided_in_this_method": false, "net_moment_μB_per_formula_unit": 1.0, "magnetisation_T": 0.033, "site_moments_μB": {"Ti": 0.89}, "list_of_orders": [{"order": "parallel spins", "energy_meV_per_magnetic_atom": 0}, {"order": "spins opposed in half of the Ti–Ti pairs at 7.91 Å and all at 8.00 Å", "energy_meV_per_magnetic_atom": 0.0}, {"order": "spins opposed in none of the Ti–Ti pairs at 7.91 Å and all at 8.00 Å", "energy_meV_per_magnetic_atom": 0.1}, {"order": "spins opposed in half of the Ti–Ti pairs at 7.91 Å and none at 8.00 Å", "energy_meV_per_magnetic_atom": 0.1}, {"order": "spins opposed in all of the Ti–Ti pairs at 7.91 Å and none at 8.00 Å", "energy_meV_per_magnetic_atom": 0.1}]}, "structure": {"cell": {"a": 7.911, "b": 7.916, "c": 7.995, "alpha": 90.14, "beta": 119.59, "gamma": 119.63}, "sites": [["Rb", "1a", 0, 0, 0], ["K", "1a", 0.5568, 0.2786, 0.8358], ["K", "1a", 0.5829, 0.7932, 0.3746], ["Ti", "1a", 0.9847, 0.4922, 0.4753], ["Br", "1a", 0.0782, 0.3932, 0.2373], ["Br", "1a", 0.0914, 0.2768, 0.6979], ["Br", "1a", 0.4239, 0.8185, 0.6959], ["Br", "1a", 0.5513, 0.1622, 0.2373], ["Br", "1a", 0.8484, 0.6875, 0.2383], ["Br", "1a", 0.8817, 0.6054, 0.6979]], "relaxed_in": "r²SCAN+U+rVV10 (U = 1.4 eV on Ti)", "starting_structure": "a calculated one from the Alexandria database"}, "ground_state": {"method": "r²SCAN+U+rVV10", "program": "dft", "energy_above_hull_meV_per_atom": 50}, "notes_on_the_results": {"notes": ["By their coarse meshes of k-points, the list's energies can be several meV off.", "The crystal's structure is within 0.1 Å of space group R3.", "The crystal's relaxation began in space group R3 with 10 atoms in the primitive cell, and didn't keep that symmetry.", "The magnetic order is undecided, since the lowest states are too close to rank with confidence. One of them has opposed spins and no net moment, and the values are for another. The spins lie 7.9 Å or more apart and hardly couple, so they would be paramagnetic at all but the lowest temperatures.", "This is the lowest state found from nine collinear starts. The list's distances and energies, per Ti, are from rougher runs with fewer k-points, on the structure relaxed from parallel spins. With the full k-points, and relaxed only where that promised a gain, the best other state lies within 0.1 meV per Ti of it. In the rougher runs, an opposed order at 0.0 meV per Ti has a gap in r²SCAN+U+rVV10 that is 0.06 eV wider than parallel spins'. The list leaves out further states, from +0.1 up.", "The electrons with a U may settle in several states, and this is the lowest that a search found in this cell. The orbitals with a U have less symmetry than the starting structure, and the atoms were free to follow."]}}